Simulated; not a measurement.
{"formula": "Bi7Nb3O18", "space_group": "P1", "property": "spin–orbit splittings at the band edges", "method": {"name": "r²SCAN with spin–orbit coupling", "program": "dft", "known_error": "In our tests on 11 semiconductors with no atom heavier than tellurium, r²SCAN's split-off energies were typically 5% under the measured ones (in Carrier and Wei, arXiv:cond-mat/0403409), while its gaps are usually too narrow, and its spin splittings have had only one test against measurement (Sakano et al., arXiv:1205.3005)."}, "notes": ["The bands, and so the gap, were made self-consistent with spin–orbit coupling, with no atom moved.", "Coordinates of k are in the reciprocal axes of the conventional cell."], "values": {"r²SCAN_gap_without_the_coupling_eV": 2.5, "r²SCAN_gap_with_the_coupling_eV": 2.5, "valence_top_at": "near k = (0, 0.42, −0.5)", "conduction_bottom_at": "near k = (0.46, 0.04, −0.42)", "valence_spin_splitting_meV": 5, "valence_spin_splitting_coefficient_α_eV_Å": "under 0.05", "conduction_spin_splitting_meV": 18, "conduction_spin_splitting_coefficient_α_eV_Å": 0.23}, "structure": {"cell": {"a": 6.668, "b": 7.623, "c": 16.656, "alpha": 103.24, "beta": 94.14, "gamma": 89.88}, "sites": [["Bi", "1a", 0, 0, 0], ["Bi", "1a", 0.0015, 0.4763, 0.9748], ["Bi", "1a", 0.1232, 0.5371, 0.6171], ["Bi", "1a", 0.1406, 0.034, 0.585], ["Bi", "1a", 0.2925, 0.9032, 0.7952], ["Bi", "1a", 0.3558, 0.3866, 0.7932], ["Bi", "1a", 0.4653, 0.7543, 0.0148], ["Bi", "1a", 0.4717, 0.2506, 0.0156], ["Bi", "1a", 0.6207, 0.8027, 0.6151], ["Bi", "1a", 0.6341, 0.2884, 0.5858], ["Bi", "1a", 0.6558, 0.0942, 0.1995], ["Bi", "1a", 0.7116, 0.5876, 0.1878], ["Bi", "1a", 0.9094, 0.7052, 0.4107], ["Bi", "1a", 0.9807, 0.2176, 0.4032], ["Nb", "1a", 0.1827, 0.8373, 0.1869], ["Nb", "1a", 0.1871, 0.3336, 0.1899], ["Nb", "1a", 0.4289, 0.4612, 0.4153], ["Nb", "1a", 0.4283, 0.9552, 0.409], ["Nb", "1a", 0.828, 0.6408, 0.7931], ["Nb", "1a", 0.832, 0.1337, 0.7889], ["O", "1a", 0.1171, 0.5028, 0.4337], ["O", "1a", 0.1224, 0.9274, 0.4429], ["O", "1a", 0.1278, 0.5774, 0.7581], ["O", "1a", 0.1327, 0.1736, 0.7752], ["O", "1a", 0.1322, 0.5953, 0.1989], ["O", "1a", 0.1592, 0.312, 0.0578], ["O", "1a", 0.1628, 0.7367, 0.0595], ["O", "1a", 0.2405, 0.0745, 0.1568], ["O", "1a", 0.2865, 0.8257, 0.6622], ["O", "1a", 0.3016, 0.9282, 0.2965], ["O", "1a", 0.3054, 0.9779, 0.9635], ["O", "1a", 0.3088, 0.3613, 0.2959], ["O", "1a", 0.3125, 0.4678, 0.9316], ["O", "1a", 0.3326, 0.3179, 0.644], ["O", "1a", 0.3511, 0.217, 0.4355], ["O", "1a", 0.4593, 0.9723, 0.5348], ["O", "1a", 0.4656, 0.6941, 0.39], ["O", "1a", 0.4696, 0.562, 0.5333], ["O", "1a", 0.4891, 0.3628, 0.1545], ["O", "1a", 0.4911, 0.7858, 0.1557], ["O", "1a", 0.5519, 0.0939, 0.8005], ["O", "1a", 0.5569, 0.6995, 0.7945], ["O", "1a", 0.6403, 0.0342, 0.0708], ["O", "1a", 0.6926, 1.0045, 0.3986], ["O", "1a", 0.6964, 0.3936, 0.3994], ["O", "1a", 0.7347, 0.5231, 0.0625], ["O", "1a", 0.7759, 0.1363, 0.6702], ["O", "1a", 0.7879, 0.5348, 0.6638], ["O", "1a", 0.8018, 0.4079, 0.8187], ["O", "1a", 0.8816, 0.7772, 0.5374], ["O", "1a", 0.8963, 0.8797, 0.7609], ["O", "1a", 0.9068, 0.1592, 0.9102], ["O", "1a", 0.9094, 0.8968, 0.1963], ["O", "1a", 0.9101, 0.2941, 0.2004], ["O", "1a", 0.9254, 0.7499, 0.9043], ["O", "1a", 0.9693, 0.2602, 0.5312]], "relaxed_in": "r²SCAN", "starting_structure": "a guess, made by putting other elements into another crystal's structure, and relaxing or resizing it with learned potentials"}, "ground_state": {"method": "r²SCAN", "program": "dft", "energy_above_hull_meV_per_atom": 1, "magnetic_order": "none"}, "notes_on_the_results": {"notes": ["Without the coupling, neither edge is a threefold level that lies clear of the other bands, so no split-off energy is given.", "Spins at the valence edge: the band's two branches lie 4.8 meV apart. The edge lies 0.071 Å⁻¹ from the zone-boundary point k = (0, 0.5, −0.5), where time reversal makes them meet, and 1.2 meV higher than the band there. Near that point they have no splitting that is linear in k, or one with a coefficient under 0.05 eV Å. The fit gives about 0.043, which is too small to be resolved here.", "Spins at the conduction edge: the band's two branches lie 18 meV apart. The edge lies 0.064 Å⁻¹ from the zone-boundary point k = (0.5, 0, −0.5), where time reversal makes them meet, and 3.9 meV lower than the band there. Near that point they part by 2αk, with a linear coefficient α of 0.23 eV Å roughly along [0 1 0] and next to nothing across it. The edge's offset is partly in a direction with less splitting, and parts the levels only as 0.043 Å⁻¹ would at the largest α. The spins keep mostly to one axis, roughly along [1 0 0]. Their component along it makes up 99% of their squared length, with each direction of k weighted by its splitting squared. Rashba's pattern makes up 45% of the spins' squared length, with the same weights.", "The remaining notes are on the crystal's structure and ground state.", "Without spin–orbit coupling, a wide gap in r²SCAN of an oxide of Bi is typically within about 10% of the measured edge of absorption."]}, "run_times": {"this_property": ["r²SCAN+SOC single point with band energies (56 atoms, 12 k-points, with a search for the band edges over many further k-points): 22 min on 16 vCPUs (Intel Xeon)."]}}